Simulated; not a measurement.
{"step": "SiH2OCH(CH2N(CH3)2)(CH3)* → dmap* + SiH2*", "abbreviations": {"dmap": "1-dimethylamino-2-propoxide, C5H12NO"}, "face": "Cu(111)", "about": "Part of a network of reactions for the thermal atomic layer deposition of Cu on itself. The slab was cut from the crystal at rev-vdW-DF2's lattice (a = 3.608 Å), and is 6.2 Å thick, with its lowest 50% of atoms held. In rev-vdW-DF2's tests of this slab with Cl, CO and an adatom, a finer k-mesh than the energies' moved an energy of adsorption by up to 0.02 eV (1.4%), a wider cell (where the site was the same) by 0.03 eV (2.2%), and more held layers by 0.04 eV (3.0%), where the percentages are of those energies' mean size.", "method": "Plane-wave PAW DFT in our DFT code. rev-vdW-DF2 made the structures and vibrations, from starts that learned potentials proposed, and r²SCAN+rVV10, optB88-vdW and RPBE are single points on those structures. optB88-vdW is close kin to rev-vdW-DF2, so their agreement shows little, and RPBE has no dispersion, so it binds large fragments too weakly. A star marks what is adsorbed. Each fragment is alone in its cell on a clean face, where a film that grows is crowded and rough. Energies are electronic, with no zero-point energy unless they say so. The slab is Cu64, with its lowest 32 atoms held, in a cell of 0.90 nm² by 25 Å, with a dipole correction. Its k-mesh is 2×2 shifted for structures and 4×4 shifted for energies, which are extrapolated from a Gaussian smearing of 0.2 eV. Each energy had a search for lower electronic states. rev-vdW-DF2's also tested for a magnet, and the other methods have spin only where it found one. Wavenumbers are with the slab held still, so by the reduced mass the stretch of a bond to one of its atoms is too low, by up to about half where that atom is much the lighter. Reactants and products are each at their lowest found, and apart, from runs that aren't among those timed here. Atoms count as bonded within 1.22 times the sum of their covalent radii plus 0.1 Å, and hollows of different stacking aren't told apart.", "search": "The learned potential PET-MAD began 18 scans and 40 guesses with the bonds half made, and refined the lowest, which it also tried at 24 other places. Another learned potential climbed from 32 copies of the lowest tops. DFT tried 3 of the lowest paths, and a lower one may exist. Moves between sites and conformers are taken to be faster than the step. One calculator jumped between all these structures, which is the likely cause of any warning on its trajectory's energy.", "known_errors": ["Against 15 barriers of small molecules on Ru, Rh, Ir and NiAl, derived from measurements (three are those of functionals that match molecular beams, one of them RPBE), the mean absolute error was 0.41 eV (46% of the mean size) in rev-vdW-DF2, 0.50 (55%) in r²SCAN+rVV10, 0.35 (39%) in optB88-vdW and 0.16 (18%) in RPBE. On average rev-vdW-DF2 put the 7 from the gas 0.56 eV (77%) too low, the 5 splittings on the surface 0.29 eV (31%) too low and the 3 recombinations 0.28 eV (22%) too high. In rev-vdW-DF2, 29 differences between them of over 0.2 eV (0.87 on average) were 58% off, and 86% had the right sign. So rev-vdW-DF2 missed our pass mark (0.2 eV and 25%, with differences under 50% off and 85% right in sign). RPBE met it. Trends between faces are barely tested. No measured case had a halogen, a precursor or a large ligand, or was on Mo or a silicide.", "A random 162 steps were searched again on PET-MAD alone, about three times as hard and from another seed. In rev-vdW-DF2 its top was over 0.1 eV lower (about 14% of a typical barrier) in 24, and that much higher in 11. Only 10 of the lower ones were converged saddles that lead to the products, and those were at most 0.5 eV lower.", "As a test of the program alone, VASP made r²SCAN+rVV10 single points on the same structures for 1099 steps of smaller fragments without spin. Its barriers differed from our DFT code's by a mean 0.004 eV (0.6% of their mean size), and by at most 0.03."], "outcome": "The top is a saddle that was converged on DFT's forces, with a negative curvature along its mode. DFT relaxations from its two sides gave the structures before and after it. Those could stop at 0.05 eV/Å, so either may be a shelf and no true minimum.", "top_above_the_reactants_eV": {"rev-vdW-DF2": 1.1, "r²SCAN+rVV10": 1.01, "optB88-vdW": 1.16, "RPBE": 1.37, "range": "0.36 eV, 31% of their mean size (0.15 eV without RPBE)"}, "reaction_energy_eV": {"rev-vdW-DF2": 0.68, "r²SCAN+rVV10": 0.44, "optB88-vdW": 0.76, "RPBE": 0.9, "range": "0.46 eV, 66% of their mean size (0.32 eV without RPBE)", "signs": "agree"}, "rates": {"about": "By transition-state theory, at kT/h over the highest in free energy of the top and the two sides, with no tunnelling, diffusion or count of equivalent paths. Where two fragments meet, a constant is per site, and is to be multiplied by both coverages. The adsorbate's atoms vibrate harmonically on a rigid slab, with imaginary modes and those under 50 cm⁻¹ raised to that, which understates the entropy of what is loosely bound.", "°C": [200, 300, 400], "forward": {"rev-vdW-DF2_zero_point_change_to_the_top_eV": -0.04, "rev-vdW-DF2_prefactor_over_the_top_at_300_°C_per_s": "2.5e+12", "log10_rate_constant_per_s": {"rev-vdW-DF2": [1.1, 3.1, 4.5], "r²SCAN+rVV10": [2.1, 3.9, 5.2], "optB88-vdW": [0.5, 2.6, 4.1], "RPBE": [-1.8, 0.8, 2.5], "range": [3.9, 3.1, 2.7], "range_without_RPBE": [1.6, 1.3, 1.1]}}, "backward": {"rev-vdW-DF2_zero_point_change_to_the_top_eV": -0.02, "rev-vdW-DF2_prefactor_over_the_top_at_300_°C_per_s": "4.0e+12", "log10_rate_constant_per_s": {"rev-vdW-DF2": [8.2, 9.0, 9.6], "r²SCAN+rVV10": [6.7, 7.7, 8.5], "optB88-vdW": [8.5, 9.2, 9.7], "RPBE": [7.8, 8.6, 9.2], "range": [1.8, 1.5, 1.2], "range_without_RPBE": [1.8, 1.5, 1.2]}}}, "in_rev-vdW-DF2": {"apart": {"SiH2OCH(CH2N(CH3)2)(CH3)*": "Si to 2 Cu; H to 1 Cu", "dmap*": "O to 3 Cu; N to 1 Cu", "SiH2*": "Si to 3 Cu; H to 1 Cu"}, "along_the_path": {"before": {"eV_against_the_top_on_the_structures_mesh": -0.91, "parting_O19–Si20_Å": 1.69, "bonded": "Si to 2 Cu; H to 1 Cu"}, "top": {"eV_against_the_top_on_the_structures_mesh": 0.0, "parting_O19–Si20_Å": 2.57, "bonded": "N to 1 Cu; O to 2 Cu; Si to 3 Cu; H to 1 Cu"}, "after": {"eV_against_the_top_on_the_structures_mesh": -0.32, "parting_O19–Si20_Å": 3.85, "bonded": "O to 3 Cu; Si to 3 Cu; H to 1 Cu"}}, "at_the_top": {"bonds_to_the_slab_Å": {"N10–Cu(s)": [2.27], "O19–Cu(s)": [2.13, 2.16], "Si20–Cu(s)": [2.29, 2.31, 2.34], "H21–Cu(s)": [1.75]}, "own_bonds_Å": {"C1–C5": 1.53, "C5–C7": 1.53, "C7–N10": 1.48, "N10–C11": 1.48, "N10–C15": 1.48, "C5–O19": 1.43, "Si20–H21": 1.6, "Si20–H22": 1.5}, "bader_charge_e": -0.38, "bader_charges_e": {"C1": 0.01, "C5": 0.51, "C7": 0.29, "N10": -0.93, "C11": 0.29, "C15": 0.29, "O19": -1.07, "Si20": 1.37}, "work_function_eV": {"clean": 5.02, "with_it": 3.69}, "d_band_centre_of_the_bonded_atoms_when_clean_eV": -2.44, "largest_move_of_a_slab_atom_Å": 0.23, "wavenumbers_cm-1": "132i 63 67 73 132 139 172 188 194 206 223 242 298 304 318 340 366 428 430 439 461 497 521 543 812 831 897 914 993 1010 1031 1067 1078 1079 1111 1148 1165 1224 1264 1287 1313 1345 1358 1380 1400 1415 1421 1425 1429 1435 1441 1446 1567 2068 2842 2861 2866 2873 2915 2922 2963 2979 2990 3003 3019 3026", "structure_Å": "C1 0.00 0.00 3.43; H2 -0.37 0.12 4.46; H3 -0.56 0.68 2.77; H4 1.06 0.30 3.41; C5 -0.17 -1.44 2.95; H6 0.41 -2.11 3.62; C7 -1.64 -1.81 3.05; H8 -1.91 -1.79 4.13; H9 -2.25 -1.05 2.53; N10 -2.03 -3.13 2.49; C11 -3.41 -3.41 2.94; H12 -4.08 -2.61 2.59; H13 -3.46 -3.46 4.05; H14 -3.76 -4.36 2.52; C15 -1.16 -4.20 3.01; H16 -0.13 -4.07 2.66; H17 -1.53 -5.17 2.65; H18 -1.17 -4.21 4.12; O19 0.36 -1.59 1.63; Si20 2.93 -1.48 1.72; H21 2.77 -3.07 1.77; H22 2.87 -1.20 3.19; Cu(s) -2.08 -3.05 0.22; Cu(s) 0.47 -3.07 0.05; Cu(s) -0.79 -0.76 0.04; Cu(s) 4.36 -0.77 0.05; Cu(s) 3.03 -3.11 0.04; Cu(s) 1.80 -0.66 -0.10"}}, "run_times": ["a search for a fragment's poses with the learned potential PET-MAD (86 atoms): 631 s on 16 vCPUs (AMD EPYC).", "a search for a step's saddles with the learned potential PET-MAD (86 atoms): 542 s on 16 vCPUs (AMD EPYC).", "rev-vdW-DF2 search for a saddle and its ends in our DFT code, with the learned potential PET-MAD choosing the steps (86 atoms): 1,384 s on 16 vCPUs (Intel Xeon).", "rev-vdW-DF2 relaxation of a slab in our DFT code (64 atoms): 33 s on 16 vCPUs (AMD EPYC).", "rev-vdW-DF2 single point on a slab in our DFT code, with a search for lower electronic states, 3 runs (64 to 86 atoms): 22 to 566 s each on 16 vCPUs (AMD EPYC, Intel Xeon).", "r²SCAN+rVV10 single point on a slab in our DFT code, with a search for lower electronic states, 2 runs (64 to 86 atoms): 210 to 226 s each on 16 vCPUs (AMD EPYC).", "optB88-vdW single point on a slab in our DFT code, with a search for lower electronic states, 2 runs (64 to 86 atoms): 73 to 87 s each on 16 vCPUs (AMD EPYC, Intel Xeon).", "RPBE single point on a slab in our DFT code, with a search for lower electronic states, 2 runs (64 to 86 atoms): 50 to 66 s each on 16 vCPUs (AMD EPYC).", "searches for saddles and their ends with a learned potential, and not DFT (86 atoms): 21 s on one shared H100.", "rev-vdW-DF2 force constants of an adsorbate by finite differences in our DFT code, 4 runs (86 atoms): 404 to 1,342 s each on 16 vCPUs (AMD EPYC, Intel Xeon)."]}